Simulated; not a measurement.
{"formula": "Ni5IrZn4", "space_group": "P4/mmm", "property": "optical response and colour of a metal", "method": {"name": "r²SCAN", "program": "dft", "known_error": "In our tests on 21 metals, its reflectance near 633 nm missed the measured one by 4 percentage points in the median, but by 19 to 28 in copper, TiN and AuAl₂, and in an earlier test by 38 in VN."}, "notes": ["The spectrum is that of independent particles, without local fields or spin–orbit coupling. The free electrons' damping isn't calculated, but taken as 0.1 eV. The transitions between bands are smeared by 0.1 eV, and their lifetimes, which would smooth peaks and dips, are left out.", "A reflectance is a flat surface's at normal incidence, and the colour is that of its mirror reflection in daylight. They and ε are means over polarisations. The film is free-standing and has that mean ε, and the sunlight is AM1.5G. The sphere is far smaller than the wavelength, and a value for a range is a mean over photon energy.", "These are the figures of the magnetic order that is given, and can change much with that order. The plasma energy and colour can be far off if the moments are false.", "The lowest plasmon is taken as the first energy at which ε₁ rises through zero with an ε₂ under 2, or under 5 if that zero is sharp. The strongest peak of energy loss can lie far higher. Over 8 eV ε₁ often grazes zero, so the plasmon can be many eV wide, and another zero could have counted. Its energy hasn't been tested against measurement.", "The remaining notes are on the crystal's structure and ground state.", "The magnetic orders were compared without spin–orbit coupling, which is strong on Ir, and can change which is lowest."], "caution": "The crystal's structure or ground state is in some doubt; see the notes after the results.", "values": {"unscreened_plasma_energy_of_free_electrons_eV": 5.21, "least_unscreened_plasma_energy_over_polarisations_eV": 5.11, "polarisation_of_plasmon_and_onset": "none, as they are those of the mean ε", "lowest_plasmon_eV": 12.76, "interband_onset_eV": null, "reflectance_percent": {"450 nm": 54, "550 nm": 63, "633 nm": 64, "650 nm": 64}, "permittivity_at_633_nm": {"ε1": -9.5, "ε2": 20}, "interband_ε2": {"0.5 eV": 114, "0.75 eV": 53, "1 eV": 36, "1.25 eV": 30, "1.5 eV": 24, "2 eV": 19, "3 eV": 9.4, "5 eV": 7.3}, "plasmonic_quality_−ε1/ε2_at_633_nm": 0.47, "colour_CIELAB": {"L*": 83, "a*": -2, "b*": 8, "C*": 8}, "sunlight_absorbed_by_an_opaque_piece_percent": 33, "daylight_through_a_10_nm_film_percent": 25, "width_of_hyperbolic_range_eV": 0.0, "absorption_of_a_small_sphere_in_water_um2_per_um3": {"400 to 700 nm": 20, "700 to 1350 nm": 4.3}, "mean_interband_ε2_from_800_to_2500_nm": 45}, "structure": {"cell": {"a": 2.664, "c": 16.615}, "sites": [["Ni", "1a", 0, 0, 0], ["Ni", "2g", 0, 0, 0.1953], ["Ni", "2g", 0, 0, 0.3943], ["Ir", "1d", 0.5, 0.5, 0.5], ["Zn", "2h", 0.5, 0.5, 0.0976], ["Zn", "2h", 0.5, 0.5, 0.293]], "relaxed_in": "r²SCAN", "starting_structure": "a calculated one from the Alexandria database"}, "ground_state": {"method": "r²SCAN", "program": "dft", "energy_above_hull_meV_per_atom": 24, "magnetic_order": "ferromagnetic", "kind_of_order_is_decided_in_this_method": false}, "notes_on_the_results": {"notes": ["The free electrons' plasma energy is 5.21 eV (5.3 across c and 5.1 along c). The mean ε₁ first rises through zero at 3.44 eV, but with an ε₂ of 8.8 that is too damped to count as a plasmon. The lowest zero that is sharp, or has little loss, is the plasmon at 12.76 eV.", "Up to 8 eV, the mean ε₂ of the transitions between bands has a local peak of 13 at 4.1 eV. It is already over 1 at 0.3 eV, the lowest energy that is looked at, so no onset is given. A clear window, in which it stays under 1 just above the plasmon, is looked for only where the plasmon lies under 5 eV.", "At 633 nm, depending on the polarisation, it reflects 63% across c and 68% along c, a contrast of 5 points.", "Between 0.5 and 5 eV, a small sphere of it in water absorbs with its most prominent peak at 3.34 eV, where its cross-section for each volume is 37 μm² per μm³ and ε is −0.51 + 8.0i for the polarisation that absorbs most. By 5 eV that cross-section has risen further, to 73. The sphere's plasmon needs ε₁ near −3.5 and a small ε₂.", "From 3.40 eV to 4.13 eV, ε₁ is negative for one polarisation and positive for another. But to count as hyperbolic it has to be larger in size than ε₂ in both, and no such range is 0.05 eV wide. Within that stretch it comes nearest at 3.99 eV, where ε is 4.3 + 13i across c and −3.5 + 11i along c.", "The remaining notes are on the crystal's structure and ground state.", "The magnetic order is undecided, since the lowest states are too close to rank with confidence. DFT often gives a metal weak moments that the real one lacks, so this one's may not be real."]}, "run_times": {"this_property": ["r²SCAN single point with independent-particle optics (10 atoms, 784 k-points, 150 bands, k·p interpolation between the k-points, spin-polarised): 5.7 min on 4 vCPUs (AMD EPYC)."]}}